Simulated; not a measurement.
{"formula": "BaMgAg4Zn2", "space_group": "R-3m", "property": "plasma frequency and Fermi velocity", "method": {"name": "r²SCAN", "program": "The DFT code and BoltzTraP2 26.3.1", "known_error": "In our tests on 28 metals, its plasma frequencies missed the measured ones by 13% in the median and were mostly too high, most of all in the magnets Fe and FeSn, at 1.7 and 2.6 times the measured."}, "notes": ["BoltzTraP2 interpolated the bands from 1008 irreducible k-points. The sums over the Fermi surface are at 300 K, without spin–orbit coupling. The plasma frequency is Drude's, unscreened. All electrons are taken to have one mean free path λ, which isn't calculated. Correlations that make electrons heavier are left out."], "structure": {"cell": {"a": 4.532, "c": 29.034}, "sites": [["Ba", "3a", 0, 0, 0], ["Mg", "3b", 0, 0, 0.5], ["Ag", "6c", 0, 0, 0.1276], ["Ag", "6c", 0, 0, 0.4096], ["Zn", "6c", 0, 0, 0.2317]], "relaxed_in": "r²SCAN", "starting_structure": "a calculated one from the Alexandria database"}, "values": {"plasma_frequency_eV": 5.36, "rms_fermi_velocity_1e5_m_per_s": 7.52, "resistivity_times_mean_free_path_1e-16_ohm_m2": 14.4, "lowest_plasma_frequency_eV": 3.71, "highest_plasma_frequency_eV": 6.01, "resistivity_times_mean_free_path_along_best_axis_1e-16_ohm_m2": 12.0, "resistivity_times_mean_free_path_along_worst_axis_1e-16_ohm_m2": 24.0}, "ground_state": {"method": "r²SCAN", "program": "dft", "energy_above_hull_meV_per_atom": 107, "magnetic_order": "none"}, "notes_on_the_results": {"notes": ["The plasma frequency is 6.01 eV in the ab plane and 3.71 along c, with a root mean square of 5.36. On their own k-mesh, these sums have 0.42 states per eV and atom at the Fermi level.", "The resistivity times λ is 12.0 × 10⁻¹⁶ Ω m² in the ab plane and 24.0 along c, with a harmonic mean of 14.4."]}, "run_times": {"this_property": ["r²SCAN single point with band energies (8 atoms, 338 k-points, bands at 50 k-points): 26 s on 4 vCPUs (Intel Xeon).", "r²SCAN single point with band energies, 6 runs (8 atoms, 338 k-points): from 7 s (bands at 144 k-points) to 30 s (bands at 320 k-points) on 16 vCPUs, summing to 95 s.", "BoltzTraP2, band interpolation and Boltzmann transport, 4 runs (8 atoms): from 15 s (6 bands, 144 irreducible k-points) to 31 s (6 bands, 1,008 irreducible k-points) on 4 vCPUs (Intel Xeon), summing to 91 s.", "Together these used 33 vCPU-minutes."]}}